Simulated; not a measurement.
{"material": "amorphous SiO₂/largely crystalline HfO₂ with an oxide layer of 75% Ga and 25% Eu", "family": "dipole layers between amorphous silica and largely crystalline hafnia", "design": {"dopant": "Eu", "codopant": "Ga", "share": 75}, "added_cations_1e14_per_cm2": {"Eu": 1.81, "Ga": 5.44}, "method": "Learned potentials made this structure. NEP89 quenched the two films, and PET-MAD relaxed them, and then, with every mass set to 25 u, melted the middle of the stack at 5000 K, held it at 3200 K for 4.5 ps, cooled it to 1400 K in 9 ps and then to 100 K, and relaxed it. r²SCAN in VASP at 420 eV (PAW, Γ point, dipole correction) then relaxed it for up to 12 steps, towards 0.12 eV/Å. Atoms tagged 0 stayed where the potentials put them, and those tagged 2 moved as one body. A threshold shift is the vacuum step of a blank, which is the same stack with a layer of HfO₂, less this stack's. The learned potential is poor for open 4f shells, so it melted Y in place of Eu, and only the DFT relaxation tells the two apart. There Eu is trivalent, with its 4f electrons held in the core, so their levels are left out of the gap. Our DFT code has no PAW file of Eu, Gd or Yb with 4f in the core, so VASP calculated these cells. The undoped ones are our DFT code's.", "check_against_measurements": "This method missed its check: for six elements, differences between mean shifts were 0.32 V off, where 0.25 was allowed and predicting no change gives 0.44. That supports a large change's direction, and not its size. The other quantities are unchecked. No measured shift was compared for Eu. No measured shift was compared for Ga.", "limits": "There is no silicon channel, gate metal or fixed charge, and the layer was put at the interface by hand. The potentials have no explicit long-range electrostatics. PET-MAD's energies favour large dipoles more than r²SCAN's do, so it probably exaggerates differences between layers. The slab's free faces can set its gap. The melt's height is fixed by an assumed volume for each oxide, which the added thickness mostly repeats.", "note": "This is one small glass. Its step scatters from glass to glass by 0.6 to 1.2 V, depending on the layer, so only the mean of many is a prediction. A state's shares are of its weight inside VASP's PAW spheres, and another division would give other shares.", "zero_of_the_shifts": "The blank only adds HfO₂ to HfO₂, which should shift nothing, yet its vacuum step lies 0.26 ± 0.05 V from that of the stack with no layer, for an unknown cause. So the zero of these shifts is unsure by about that much, and those from the blank were mostly more negative than the measured ones. This layer's mean shift is negative from the blank and positive from the stack with no layer, so the calculation doesn't show which way it moves a threshold.", "threshold_shift_of_all_cells_V": {"mean": -0.096, "standard_error": 0.076, "cells": 128, "mean_from_the_stack_with_no_layer": 0.169}, "r2SCAN": {"vacuum_step_hafnia_less_silica_eV": -2.17, "slab_gap_eV": 3.365, "highest_filled_state_shares": {"Si": 0.0, "O": 0.78, "Hf": 0.01, "Eu": 0.18, "Ga": 0.03}, "lowest_empty_state_shares": {"Si": 0.0, "O": 0.14, "Hf": 0.86, "Eu": 0.0, "Ga": 0.0}, "threshold_shift_V": 0.476, "largest_force_left_eV_per_angstrom": 0.133, "dopants": {"Eu": {"effective_coordination_number": 5.22, "oxygen_bond_angstrom": 2.265, "share_of_its_oxygens_on_Si": 0.2, "share_of_its_oxygens_on_Hf": 0.6}, "Ga": {"effective_coordination_number": 3.98, "oxygen_bond_angstrom": 1.868, "share_of_its_oxygens_on_Si": 0.47, "share_of_its_oxygens_on_Hf": 0.42}}, "Si_O_Si_bridges": 43, "oxygens_on_one_Si": 10, "O_O_bonds": 0}, "structure_from_the_learned_potentials": {"cell_angstrom": [10.5, 10.5, 29.0], "elements": "Si O O O O O Si O O O O O Si Si O Si O O O Si O O O Si O Si Si Si O O Si Si O Si Si Si O O O Si Si O Si O O Si O O O O O Si O Si O O O O Si O Si O Si O O O O O O O O O O O O O O O Hf Hf O O O O O Hf Hf Hf Hf O O O O O O O Hf O Hf Hf O Hf O Hf Hf O O O O O Hf O O O O O O Hf O O O Hf O O Hf Hf O Hf O O Hf O Hf Hf O Hf O O O O O O Hf Hf Eu O O Ga O O Ga O O Ga O Ga O Ga O O Eu O O Ga", "tags": "11011111001111111000010010000111011000100000100000101010101000101110011111122212122121211121221121222221222111211212211212111112221221221112221111111111111111111111", "positions_angstrom": [[9.601, 1.771, 11.83], [0.225, 4.985, 11.924], [5.498, 1.942, 7.888], [5.118, 8.918, 11.983], [6.379, 2.414, 13.658], [3.781, 7.75, 10.045], [2.583, 6.803, 9.554], [0.339, 1.691, 12.89], [8.62, 5.064, 6.789], [3.021, 6.167, 8.095], [2.643, 0.778, 12.045], [6.414, 4.11, 11.398], [5.254, 7.988, 10.697], [5.72, 3.575, 12.782], [2.281, 4.846, 13.457], [9.35, 9.645, 12.681], [6.006, 6.612, 11.095], [2.45, 4.68, 5.886], [6.457, 4.384, 8.118], [3.416, 8.642, 6.35], [3.221, 0.674, 7.528], [7.952, 5.686, 9.538], [1.993, 8.897, 7.146], [6.089, 3.212, 7.066], [9.843, 4.519, 14.296], [8.752, 9.887, 7.411], [2.376, 6.126, 6.58], [6.188, 8.374, 7.901], [5.011, 3.895, 6.063], [3.859, 1.644, 9.996], [1.809, 4.704, 11.83], [3.238, 2.131, 11.402], [9.232, 0.253, 6.111], [7.177, 5.514, 10.997], [9.375, 4.541, 12.707], [0.744, 7.982, 7.672], [3.233, 3.182, 7.881], [9.786, 8.64, 7.583], [1.171, 7.57, 9.208], [7.53, 5.58, 7.905], [8.826, 3.444, 6.69], [0.48, 1.343, 7.729], [0.002, 1.269, 6.169], [3.533, 9.895, 5.319], [2.411, 5.751, 10.774], [3.462, 3.5, 6.282], [7.404, 2.807, 6.218], [4.726, 8.61, 7.283], [8.807, 0.345, 8.73], [3.287, 2.171, 5.375], [1.205, 2.175, 16.113], [3.953, 1.818, 8.43], [8.662, 0.469, 12.037], [2.821, 0.724, 5.922], [2.068, 3.236, 11.224], [9.991, 2.781, 5.762], [4.292, 2.895, 12.322], [9.069, 2.975, 8.232], [4.523, 8.933, 13.518], [6.768, 6.92, 7.482], [9.789, 1.638, 8.789], [0.836, 6.633, 6.742], [1.333, 0.392, 12.871], [7.237, 9.408, 7.237], [0.434, 9.703, 12.191], [10.203, 1.843, 10.322], [8.835, 3.12, 12.195], [3.229, 7.18, 5.669], [1.272, 0.677, 5.408], [8.251, 5.611, 12.258], [9.354, 9.622, 14.363], [6.139, 8.639, 9.489], [3.618, 5.36, 19.929], [9.003, 5.284, 20.07], [6.678, 0.277, 18.753], [10.082, 5.381, 23.632], [2.025, 5.387, 23.671], [7.593, 3.639, 21.863], [5.914, 6.521, 15.683], [0.877, 0.131, 23.252], [6.058, 1.047, 16.28], [10.12, 3.63, 21.674], [2.026, 8.88, 23.671], [6.69, 4.856, 16.608], [4.827, 5.393, 23.613], [2.314, 9.106, 18.15], [3.458, 8.885, 22.136], [10.103, 0.017, 19.426], [2.539, 5.251, 17.798], [3.582, 8.966, 19.96], [4.828, 1.892, 23.614], [8.982, 10.214, 17.739], [10.119, 7.133, 21.675], [4.868, 7.137, 21.654], [9.327, 3.937, 17.771], [3.905, 3.672, 17.862], [8.71, 5.388, 22.159], [3.175, 7.197, 18.111], [8.71, 1.888, 22.158], [0.878, 7.133, 23.253], [7.596, 7.14, 21.863], [6.118, 0.141, 23.246], [4.827, 8.89, 23.61], [4.798, 7.159, 19.421], [0.879, 3.632, 23.253], [2.339, 0.133, 21.853], [4.867, 3.636, 21.658], [5.954, 7.562, 17.527], [1.132, 0.456, 18.182], [4.09, 1.902, 19.983], [6.12, 3.64, 23.246], [0.87, 5.706, 19.026], [6.107, 5.617, 19.508], [7.267, 5.39, 23.676], [6.079, 8.682, 19.843], [2.342, 3.636, 21.856], [10.083, 8.889, 23.63], [2.75, 2.016, 17.302], [1.114, 4.899, 16.261], [2.029, 1.882, 23.671], [1.58, 3.268, 18.552], [6.12, 7.14, 23.243], [9.462, 1.905, 19.853], [7.822, 6.924, 15.297], [7.628, 5.136, 18.24], [10.396, 3.745, 19.487], [3.767, 5.634, 16.034], [3.459, 1.885, 22.139], [7.27, 1.892, 23.681], [7.592, 0.142, 21.864], [5.0, 3.76, 19.557], [7.267, 8.892, 23.677], [3.458, 5.388, 22.138], [4.912, 0.064, 19.55], [2.339, 7.136, 21.851], [8.71, 8.891, 22.157], [8.813, 8.917, 20.022], [0.789, 8.706, 19.407], [8.657, 8.231, 12.427], [4.866, 0.138, 21.657], [10.087, 1.882, 23.627], [10.118, 0.129, 21.672], [10.051, 7.085, 19.575], [7.421, 8.846, 18.38], [7.55, 1.822, 17.36], [6.799, 3.277, 18.895], [8.589, 7.073, 18.196], [8.918, 7.707, 14.187], [3.662, 0.169, 17.878], [4.492, 10.441, 14.027], [0.904, 5.557, 14.559], [3.768, 2.548, 15.415], [3.035, 8.234, 13.478], [3.782, 4.282, 14.78], [9.134, 2.021, 15.867], [5.26, 1.405, 14.743], [5.277, 4.807, 13.815], [1.7, 8.558, 14.599], [5.387, 7.963, 14.479], [1.545, 10.433, 14.398], [10.447, 0.295, 15.99], [1.464, 8.788, 16.41], [0.337, 7.263, 14.314], [10.272, 3.436, 16.113]]}, "structure_after_r2SCAN": {"cell_angstrom": [10.5, 10.5, 29.0], "elements": "Si O O O O O Si O O O O O Si Si O Si O O O Si O O O Si O Si Si Si O O Si Si O Si Si Si O O O Si Si O Si O O Si O O O O O Si O Si O O O O Si O Si O Si O O O O O O O O O O O O O O O Hf Hf O O O O O Hf Hf Hf Hf O O O O O O O Hf O Hf Hf O Hf O Hf Hf O O O O O Hf O O O O O O Hf O O O Hf O O Hf Hf O Hf O O Hf O Hf Hf O Hf O O O O O O Hf Hf Eu O O Ga O O Ga O O Ga O Ga O Ga O O Eu O O Ga", "tags": "11011111001111111000010010000111011000100000100000101010101000101110011111122212122121211121221121222221222111211212211212111112221221221112221111111111111111111111", "positions_angstrom": [[9.529, 1.776, 11.764], [0.194, 4.965, 11.775], [5.498, 1.942, 7.888], [5.171, 8.961, 11.924], [6.344, 2.364, 13.498], [3.786, 7.797, 10.013], [2.594, 6.842, 9.527], [0.247, 1.645, 12.851], [8.62, 5.064, 6.789], [3.021, 6.167, 8.095], [2.588, 0.814, 11.919], [6.414, 4.121, 11.304], [5.262, 8.008, 10.656], [5.719, 3.572, 12.67], [2.262, 4.823, 13.309], [9.265, 9.623, 12.376], [5.97, 6.611, 11.066], [2.45, 4.68, 5.886], [6.457, 4.384, 8.118], [3.416, 8.642, 6.35], [3.221, 0.674, 7.528], [7.965, 5.706, 9.521], [1.993, 8.897, 7.146], [6.089, 3.212, 7.066], [9.858, 4.507, 14.159], [8.752, 9.887, 7.411], [2.376, 6.126, 6.58], [6.188, 8.374, 7.901], [5.011, 3.895, 6.063], [3.931, 1.658, 9.993], [1.783, 4.703, 11.696], [3.216, 2.166, 11.332], [9.232, 0.253, 6.111], [7.162, 5.542, 10.946], [9.363, 4.537, 12.59], [0.744, 7.982, 7.672], [3.233, 3.182, 7.881], [9.786, 8.64, 7.583], [1.17, 7.585, 9.21], [7.53, 5.58, 7.905], [8.826, 3.444, 6.69], [0.48, 1.343, 7.729], [0.002, 1.269, 6.169], [3.533, 9.895, 5.319], [2.439, 5.776, 10.726], [3.462, 3.5, 6.282], [7.404, 2.807, 6.218], [4.726, 8.61, 7.283], [8.807, 0.345, 8.73], [3.287, 2.171, 5.375], [1.182, 2.171, 15.877], [3.953, 1.818, 8.43], [8.555, 0.494, 11.87], [2.821, 0.724, 5.922], [2.038, 3.241, 11.081], [9.991, 2.781, 5.762], [4.229, 2.988, 12.261], [9.069, 2.975, 8.232], [4.51, 8.912, 13.418], [6.768, 6.92, 7.482], [9.789, 1.638, 8.789], [0.836, 6.633, 6.742], [1.256, 0.364, 12.657], [7.237, 9.408, 7.237], [0.346, 9.756, 11.875], [10.225, 1.866, 10.306], [8.776, 3.135, 12.106], [3.229, 7.18, 5.669], [1.272, 0.677, 5.408], [8.234, 5.633, 12.221], [9.268, 9.519, 14.047], [6.171, 8.65, 9.48], [3.641, 5.342, 19.609], [9.012, 5.294, 19.748], [6.74, 0.246, 18.522], [10.133, 5.366, 23.29], [2.076, 5.372, 23.33], [7.644, 3.624, 21.522], [5.914, 6.377, 15.374], [0.928, 0.116, 22.91], [5.943, 1.053, 16.157], [10.17, 3.616, 21.333], [2.077, 8.865, 23.33], [6.684, 4.764, 16.376], [4.877, 5.378, 23.271], [2.335, 9.083, 17.866], [3.508, 8.871, 21.795], [10.124, -0.003, 19.111], [2.567, 5.235, 17.567], [3.614, 8.956, 19.649], [4.879, 1.877, 23.273], [8.999, 10.17, 17.452], [10.17, 7.118, 21.334], [4.918, 7.123, 21.313], [9.313, 3.95, 17.476], [3.898, 3.638, 17.582], [8.761, 5.374, 21.818], [3.19, 7.191, 17.837], [8.76, 1.874, 21.817], [0.928, 7.118, 22.912], [7.646, 7.126, 21.522], [6.169, 0.126, 22.905], [4.877, 8.875, 23.269], [4.836, 7.141, 19.091], [0.929, 3.617, 22.912], [2.39, 0.118, 21.512], [4.918, 3.621, 21.317], [6.039, 7.425, 17.274], [1.156, 0.444, 17.908], [4.11, 1.879, 19.662], [6.17, 3.625, 22.904], [0.885, 5.678, 18.759], [6.109, 5.597, 19.253], [7.317, 5.376, 23.334], [6.084, 8.667, 19.517], [2.392, 3.621, 21.515], [10.133, 8.874, 23.289], [2.719, 1.986, 17.073], [1.14, 4.888, 16.074], [2.079, 1.867, 23.329], [1.578, 3.244, 18.307], [6.17, 7.125, 22.902], [9.475, 1.886, 19.522], [7.795, 6.767, 14.91], [7.618, 5.196, 17.973], [10.387, 3.742, 19.173], [3.763, 5.615, 15.81], [3.509, 1.87, 21.798], [7.32, 1.877, 23.34], [7.642, 0.127, 21.523], [5.02, 3.744, 19.241], [7.317, 8.877, 23.335], [3.508, 5.373, 21.797], [4.938, 0.049, 19.218], [2.389, 7.121, 21.51], [8.76, 8.876, 21.816], [8.836, 8.889, 19.71], [0.802, 8.693, 19.103], [8.604, 8.213, 12.033], [4.917, 0.124, 21.316], [10.137, 1.868, 23.286], [10.168, 0.114, 21.33], [10.092, 7.076, 19.252], [7.453, 8.823, 18.101], [7.566, 1.871, 17.129], [6.843, 3.318, 18.68], [8.652, 7.075, 17.869], [8.858, 7.598, 13.782], [3.662, 0.134, 17.585], [4.379, 10.412, 13.934], [0.906, 5.575, 14.408], [3.701, 2.517, 15.185], [3.067, 8.136, 13.292], [3.724, 4.251, 14.567], [9.094, 2.025, 15.537], [5.193, 1.38, 14.589], [5.322, 4.816, 13.716], [1.694, 8.471, 14.37], [5.392, 7.975, 14.387], [1.514, 10.31, 14.135], [10.386, 0.264, 15.67], [1.437, 8.698, 16.176], [0.303, 7.229, 13.997], [10.254, 3.421, 15.833]]}, "run_times": ["melt and quench of 2 cells with the learned potential PET-MAD, 64 runs (164 atoms): 3,142 to 5,667 s each on 4 vCPUs (AMD EPYC).", "r²SCAN relaxation in VASP, 128 runs (164 atoms): 1,102 to 7,473 s each on 16 vCPUs (AMD EPYC, Intel Xeon).", "HSE06 single point in VASP, 4 runs (164 atoms): 1,458 to 1,995 s each on 16 vCPUs (AMD EPYC, Intel Xeon)."]}